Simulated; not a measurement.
{"formula": "Al2GeO5", "space_group": "Cmcm", "property": "surface energy and band edges", "of": {"face": "(0 1 0)", "termination": "2 O, with 2 Al at 0.82 Å beneath it as cut"}, "method": {"name": "r²SCAN on a slab, with HSE06 for the band edges that are marked so", "program": "dft", "known_error": "In our tests on ten faces, ionisation energies were on average 0.4 eV off in HSE06 and 0.8 in r²SCAN, and up to 1.1 and 1.7 too low (MgO), and seven faces' affinities 0.3 and 0.4 eV off on average, and up to 0.9 and 1.2; the surface energy is untested."}, "notes": ["The band edges are the crystal's own, and leave out the face's states in the gap.", "The cut breaks 11.9 Al–O (1.81 Å) bonds per nm², for the two new faces together.", "The slab is bare and stoichiometric. A learned potential (PET-OMat) chose its cut and starting positions, from which r²SCAN relaxed it, with its middle held. A reconstruction may have been missed.", "The remaining notes are on the crystal's structure and ground state.", "The gap in r²SCAN is typically 20 to 30% too narrow, by our tests."], "caution": "The crystal's structure or ground state is in some doubt; see the notes after the results.", "values": {"surface_energy_J_per_m2": 1.48, "ionisation_energy_eV": 8.72, "electron_affinity_eV": 3.84, "ionisation_energy_hse06_eV": 9.54, "electron_affinity_hse06_eV": 3.52, "gap_at_face_eV": 3.93, "filled_surface_states_above_valence_top_eV": 0.52, "empty_surface_states_below_conduction_bottom_eV": 0.43, "tensile_surface_stress_averaged_over_directions_N_per_m": 1.8, "outer_atoms_move_out_from_slab_middle_A": {"O": 0.09}}, "structure": {"cell": {"a": 3.58, "b": 9.339, "c": 9.429}, "sites": [["Al", "8f", 0, 0.1371, 0.0617], ["Ge", "4c", 0, 0.8165, 0.25], ["O", "4c", 0, 0.2464, 0.25], ["O", "8f", 0, 0.0497, 0.6145], ["O", "8f", 0, 0.3121, 0.5782]], "relaxed_in": "r²SCAN", "starting_structure": "a calculated one from the Alexandria database", "slab": {"atoms": 80, "thickness_A": 23.3, "surface_cell": {"a": 3.58, "b": 9.43, "gamma": 90.0}}}, "ground_state": {"method": "r²SCAN", "program": "dft", "energy_above_hull_meV_per_atom": 58, "magnetic_order": "none"}, "notes_on_the_results": {"notes": ["The remaining notes are on the crystal's structure and ground state.", "The crystal lies 58 meV per atom above another structure of this formula, one built by analogy with a form of Al₂SiO₅, in space group P-1."]}, "run_times": {"this_property": ["The learned potential PET-OMat, first guess at the structure, which DFT may not use (16 atoms): 9 s on 4 vCPUs (AMD EPYC).", "The learned potential PET-OMat, screening and relaxations of candidate slabs, 4 runs: from 49 s (at most 128 atoms, 1 face) to 10 min (at most 128 atoms, 14 faces) on 16 vCPUs, summing to 18 min.", "r²SCAN relaxation in a fixed cell, 6 runs (cell with vacuum): from 21 s (48 atoms, 10 k-points, 5 steps) to 45 s (144 atoms, 4 k-points, 6 steps) on 16 vCPUs (AMD EPYC), summing to 3.2 min.", "r²SCAN single point, 8 runs (cell with vacuum): from 11 s (64 atoms, 12 k-points) to 32 s (144 atoms, 9 k-points) on 16 vCPUs (AMD EPYC), summing to 2.6 min.", "r²SCAN single point, 4 runs: from 8 s (16 atoms, 108 k-points) to 24 s (48 atoms, 8 k-points, cell with vacuum) on 4 vCPUs (AMD EPYC), summing to 62 s.", "r²SCAN single point with band energies, 3 runs (cell with vacuum): from 42 s (96 atoms, 12 k-points, bands at 18 k-points) to 64 s (144 atoms, 9 k-points, bands at 12 k-points) on 16 vCPUs (AMD EPYC), summing to 2.5 min.", "r²SCAN single point with band energies, 2 runs (16 atoms, bands at 1 k-point): 7 s (48 k-points) and 7 s (81 k-points) on 4 vCPUs (AMD EPYC).", "HSE06 single point with band energies (16 atoms, 48 k-points, bands at 3 k-points): 18 s on 16 vCPUs (AMD EPYC).", "HSE06 single point, 3 runs (cell with vacuum): from 57 s (48 atoms, 8 k-points) to 84 s (96 atoms, 4 k-points) on 16 vCPUs (AMD EPYC), summing to 3.5 min.", "Together these used 8.3 vCPU-hours.", "These runs were for 3 cuts of its faces together."]}}